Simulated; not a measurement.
{"formula": "Fe2MoSi", "space_group": "P4/mmm", "property": "magnetic ground state among collinear orders", "method": {"name": "r²SCAN", "program": "dft", "known_error": "On metals of V to Ni other than oxides and halides in our tests, it told rightly whether a magnet has a net moment or is an antiferromagnet in 82 of 96, made strong magnets' net moments 14% too large on average, and gave moments to 13 of 22 that have no magnetic order. Its competing phases and elements may have used any of our builds. Put on one zero, their energies agreed within 0.13 meV per atom in nine of ten, but about one magnetic run in fifty ended in another state."}, "notes": ["The moments are spins alone, and a site's is that within a sphere whose radius is about 0.4 of its atom's shortest bond.", "r²SCAN puts the magnetic metals Cr, Fe and Co too low in energy beside many of their compounds, so one that has been made can seem unstable, most of all where that element is among its competing phases.", "Plain r²SCAN's moments in the antiferromagnetic metals that we tested were about right where the measured ones are large, but 1 to 2 μB too high where those are about 2 μB or less. Plain r²SCAN also gives moments, small or large, to many metals that have no magnetic order."], "caution": "Some of these results are doubtful; see the notes after them.", "structure": {"cell": {"a": 2.96, "c": 5.685}, "sites": [["Fe", "2g", 0, 0, 0.2694], ["Mo", "1c", 0.5, 0.5, 0], ["Si", "1d", 0.5, 0.5, 0.5]], "relaxed_in": "r²SCAN", "starting_structure": "a calculated one from the Alexandria database"}, "values": {"magnetic_order": "antiferromagnetic", "kind_of_order_is_decided_in_this_method": true, "net_moment_μB_per_formula_unit": 0.0, "site_moments_μB": {"Fe": [2.26, -2.26]}, "list_of_orders": [{"order": "the ground state's order (spins opposed in none of the Fe–Fe pairs at 2.62 Å, all at 2.96 Å and all at 3.06 Å)", "energy_meV_per_magnetic_atom": -235}, {"order": "spins opposed in none of the Fe–Fe pairs at 2.62 Å, all at 2.96 Å and none at 3.06 Å", "energy_meV_per_magnetic_atom": -189}, {"order": "spins opposed in all of the Fe–Fe pairs at 2.62 Å, all at 2.96 Å and all at 3.06 Å (1.8 μB on Fe)", "energy_meV_per_magnetic_atom": -51}, {"order": "spins opposed in all of the Fe–Fe pairs at 2.62 Å, none at 2.96 Å and none at 3.06 Å (1.6 μB on Fe)", "energy_meV_per_magnetic_atom": -31}, {"order": "parallel spins", "energy_meV_per_magnetic_atom": 0}]}, "ground_state": {"method": "r²SCAN", "program": "dft", "energy_above_hull_meV_per_atom": 198}, "notes_on_the_results": {"notes": ["By their coarse meshes of k-points, the list's energies can be several meV off.", "Spins are parallel out to 2.62 Å, and opposed in all of the Fe–Fe pairs at 2.96 Å and in all at 3.06 Å. The spins form (111) layers 1.1 Å apart, two up and two down.", "This is the lowest state found from 33 collinear starts. The list's distances and energies, per Fe, are from rougher runs with fewer k-points, on one structure close to the final one. With the two compared states relaxed and with the full k-points, this state lies 131 meV per Fe below the state without moments. The list leaves out further states, from −13.4 up."]}}